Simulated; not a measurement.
{"formula": "Ag2SnSe3", "space_group": "Imm2", "property": "point defect", "of": {"defect": "F on Se's site", "site": ["Se", "4d", 0, 0.1679, 0.2512]}, "method": {"name": "HSE06 supercell at one k-point, with the atoms held where r²SCAN+rVV10 left them after a search in PBEsol, and corrected for its size", "program": "VASP 6.6.1, with our DFT code for the band gap and the permittivities, and pydefect 0.10.1 for the correction", "known_error": "Twenty donors' levels were 0.13 eV from measured ones on average, but the eight deeper than 0.1 eV were 0.3 off and the worst 1.2; those tests had no host whose gap r²SCAN closes."}, "notes": ["The values leave out spin–orbit coupling.", "The remaining notes are on the crystal's structure and ground state.", "r²SCAN+rVV10 puts Cu's and Ag's filled d levels too high, so such a compound's gap is typically 0.6 to 1.1 eV too narrow, and can close."], "caution": "Some of these results are doubtful; see the notes after them.", "structure": {"cell": {"a": 4.216, "b": 12.638, "c": 6.156}, "sites": [["Ag", "4d", 0, 0.3357, 0], ["Sn", "2a", 0, 0, 0.0338], ["Se", "2b", 0, 0.5, 0.2707], ["Se", "4d", 0, 0.1679, 0.2512]], "relaxed_in": "r²SCAN+rVV10", "starting_structure": "a calculated one from the Open Quantum Materials Database"}, "values": {"host_band_gap_eV": 0.11, "stable_charges": [1, 0], "transition_levels": [{"charges": "+1/0", "above_valence_band_eV": 0.05, "below_conduction_band_eV": 0.06, "kind": "shallow donor"}]}, "ground_state": {"method": "r²SCAN+rVV10", "program": "our DFT code", "energy_above_hull_meV_per_atom": 34, "magnetic_order": "none"}, "notes_on_the_results": {"notes": ["Charges from +1 to −1 were calculated, in a supercell of 48 atoms whose images lie 10.4 Å apart. There, at one mean-value k-point, away from Γ, VASP relaxed ten defect structures with PBEsol, and then, with r²SCAN+rVV10, the best at each charge that the defect held. A relaxation stops, often at its first step in the second functional, once it is predicted to gain under 4 meV more in the first or 8 meV in the second, and that gain is counted. One that runs out of steps may have up to 50 meV left. The size correction (after Kumagai and Oba) uses a static permittivity of 10.0 to 13.0 by axis, from our DFT code's perturbation theory with r²SCAN. That functional gives this crystal next to no gap, so the permittivity is a rough one, from a coarse k-mesh that avoids the points of high symmetry, and with the response to a field in HSE06. Of two sites it is on the one that is lowest at a charge of +1, by 0.29 eV in PBEsol. Its other charges were started only there, and on another site its levels may differ.", "VASP then ran HSE06 on two of the defect's structures and on the perfect cell, with the atoms held. Those are the states that were stable in r²SCAN or might become so, and the hybrid hasn't tested any other charge. The valence-band top is the perfect cell's highest level, moved by r²SCAN's step from its k-point to the true top, and the gap of 0.1 eV is HSE06's by our DFT code.", "As the Fermi level rises through the gap, the defect's charge goes from +1 to 0. (+1/0) is shallow: no deeper state of its electron was found, and a hydrogen-like model with a calculated band mass of 0.54 free-electron masses binds it by roughly 0.059 eV. No negative state was found to be stable in the gap.", "Counting from the valence-band top, the study from r²SCAN+rVV10's energies, in the same gap, has (+1/0) shallow, about 0.059 eV from the conduction-band bottom by a hydrogen-like model.", "At a charge of +1, it has 1 Sn at 1.97 Å, where Se had 1 Sn at 2.51 Å and 3 Ag at 2.61 Å (of which 3 Ag are now 3.33 to 3.44 Å away), and lies 0.7 Å off the site.", "With so narrow a gap in r²SCAN the bands are far from parabolic, so the band mass is rough, and so is a shallow level's depth. Only the nearest neighbours are listed, so longer bonds may be left out.", "A shallow level's depth isn't the hybrid's own, since the model takes its mass and permittivity from the study in r²SCAN. The level (+1/0) lies so near the valence-band top that the charge +1 may not be stable.", "In r²SCAN+rVV10 the crystal's bands meet or nearly do, so its step to the valence-band top is rough.", "The remaining notes are on the crystal's structure and ground state.", "Another structure of this formula, one built by analogy in space group Cc, lies 16 meV per atom below the crystal."]}, "run_times": {"this_property": ["Our DFT code, r²SCAN single point, 2 runs (6 atoms): 8 s (72 k-points) and 24 s (540 k-points) on 4 vCPUs (AMD EPYC).", "Our DFT code, r²SCAN single point with band energies, 2 runs (6 atoms, 320 k-points): 13 s (bands at 210 k-points) and 27 s (bands at 711 k-points) on 16 vCPUs (AMD EPYC).", "Our DFT code, r²SCAN single point with band energies, 3 runs (6 atoms): from 12 s (135 k-points, bands at 4 k-points) to 23 s (320 k-points, bands at 36 k-points) on 4 vCPUs (AMD EPYC), summing to 56 s.", "Our DFT code, HSE06 single point with band energies, 3 runs (6 atoms, 135 k-points): from 2.1 min (bands at 5 k-points) to 2.4 min (bands at 7 k-points) on 16 vCPUs (AMD EPYC), summing to 6.8 min.", "Our DFT code, HSE06 single point (6 atoms, 135 k-points): 65 s on 16 vCPUs (AMD EPYC).", "Our DFT code, r²SCAN DFPT permittivity and Born charges with their ground state, stopped by an error (6 atoms, 48 k-points): 79 s on 16 vCPUs (AMD EPYC).", "Our DFT code, HSE06 DFPT permittivity and Born charges with their ground state (6 atoms, 48 k-points): 24 min on 16 vCPUs (AMD EPYC).", "Our DFT code, r²SCAN DFPT Γ-point phonons with their ground state (6 atoms, 48 k-points): 8.5 min on 4 vCPUs (AMD EPYC).", "pydefect, finite-size charge corrections, 16 runs: 2 to 3 s each on 4 vCPUs, summing to 37 s.", "Its runs, timed or not, include those on the perfect crystal, and the semilocal search for the defect's structures."]}}